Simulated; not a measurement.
{"formula": "La6SnGe2", "space_group": "Immm", "property": "magnetic ground state among collinear orders", "method": {"name": "r²SCAN", "program": "dft", "known_error": "On metals with no moment on V to Ni or in an f shell in our tests, it told rightly whether a magnet has a net moment or is an antiferromagnet in 4 of 7, gave moments to 7 of 18 that have no magnetic order, and made weak magnets' moments several times too large. Its competing phases and elements may have used any of our builds. Put on one zero, their energies agreed within 0.13 meV per atom in nine of ten, but about one magnetic run in fifty ended in another state."}, "notes": ["The moments are spins alone, and a site's is that within a sphere whose radius is about 0.4 of its atom's shortest bond.", "A label such as La1 counts that element's sites, in the structure's order.", "The values with spin–orbit coupling rest on a further run, with no atom moved and the spins started along c. All the others leave it out.", "The polarisation is averaged over about 0.1 eV."], "caution": "Some of these results are doubtful; see the notes after them.", "values": {"magnetic_order": "ferromagnetic", "kind_of_order_is_decided_in_this_method": false, "net_moment_μB_per_formula_unit": 2.38, "magnetisation_T": 0.097, "site_moments_μB": {"La1": 0.21, "La2": 0.13, "La3": 0.18, "Sn2": -0.11}, "spin_polarisation_at_fermi_level_percent": 22, "with_spin_orbit": {"sizes_of_spin_moments_μB": {"La": 0.17}, "net_spin_moment_μB_per_formula_unit": 2.35}, "without_it_on_the_same_k_points": {"sizes_of_spin_moments_μB": {"La": 0.17}, "net_spin_moment_μB_per_formula_unit": 2.35}, "list_of_orders": [{"order": "parallel spins", "energy_meV_per_magnetic_atom": 0}, {"order": "spins opposed in half of the La1–La3 pairs at 3.83 Å, half of the La1–La1 pairs at 5.06 Å and all at 5.32 Å", "energy_meV_per_magnetic_atom": 1.3}, {"order": "spins opposed in all of the La1–La3 pairs at 3.83 Å, all of the La1–La1 pairs at 5.06 Å and none at 5.32 Å (0.2 μB on only half of the La)", "energy_meV_per_magnetic_atom": 4.1}]}, "structure": {"cell": {"a": 9.933, "b": 10.426, "c": 11.01}, "sites": [["La", "8l", 0, 0.2032, 0.2418], ["La", "8m", 0.2903, 0, 0.3206], ["La", "8n", 0.2764, 0.1899, 0], ["Sn", "2a", 0, 0, 0], ["Sn", "2c", 0.5, 0.5, 0], ["Ge", "4g", 0, 0.373, 0], ["Ge", "4j", 0.5, 0, 0.1148]], "relaxed_in": "r²SCAN", "starting_structure": "a calculated one from the Alexandria database"}, "ground_state": {"method": "r²SCAN", "program": "dft", "energy_above_hull_meV_per_atom": 68}, "notes_on_the_results": {"notes": ["By their coarse meshes of k-points, the list's energies can be several meV off.", "The magnetic order is undecided, since the lowest states are too close to rank with confidence. One of them has opposed spins and no net moment, and the values are for another. DFT often gives a metal weak moments that the real one lacks, so this one's may not be real.", "This is the lowest state found from 25 collinear starts. The list's distances and energies, per La, are from rougher runs with fewer k-points, on the structure relaxed from parallel spins. With the two compared states relaxed and with the full k-points, the best other state lies 0.3 meV per La higher. The list leaves out further states, from +7.0 up."]}}